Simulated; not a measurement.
{"formula": "CuGa5S8", "space_group": "C2", "property": "large polarons", "method": {"name": "r²SCAN, by Fröhlich's model and Feynman's solution of it, from the band masses, the Born charges and the vibrations at Γ", "program": "dft", "known_error": "In our tests on six simple semiconductors and halides, the electrons' coupling lay within 20% of the value that follows from measurements in five (listed by Devreese, arXiv:cond-mat/0004497) and was half of it in CuCl (whose measured phonon we took from memory), and holes, edges of d or f bands and compounds of Pb, Bi or Po weren't tested."}, "notes": ["Masses are in electron masses, at the polar phonons' energy from each band edge, and α is the Fröhlich coupling. The model leaves out short-range forces, which can trap a carrier whatever its α.", "Here k is in the reciprocal vectors of the cell that is given.", "The remaining notes are on the crystal's structure and ground state.", "r²SCAN puts Cu's and Ag's filled d levels too high, so such a compound's gap is typically 0.6 to 1.1 eV too narrow, and can close."], "caution": "Some of these results are doubtful; see the notes after them.", "structure": {"cell": {"a": 7.456, "b": 10.42, "c": 7.452, "beta": 90.22}, "sites": [["Cu", "2a", 0, 0, 0], ["Ga", "2a", 0, 0.5124, 0], ["Ga", "2b", 0, 0.5002, 0.5], ["Ga", "2b", 0, 0.9876, 0.5], ["Ga", "4c", 0.2368, 0.7505, 0.2433], ["S", "4c", 0.0011, 0.3717, 0.2482], ["S", "4c", 0.012, 0.8708, 0.7521], ["S", "4c", 0.2472, 0.1271, 0.4948], ["S", "4c", 0.2471, 0.1297, 0.006]], "relaxed_in": "r²SCAN", "starting_structure": "a guess, made by putting other elements into another crystal's structure, and relaxing or resizing it with learned potentials"}, "values": {"electron_frohlich_coupling": 0.548, "electron_polaron_binding_meV": 20, "electron_polaron_mass_m_e": 0.29, "hole_frohlich_coupling": null, "hole_polaron_binding_meV": null, "hole_polaron_mass_m_e": null, "mean_longitudinal_polar_phonon_meV": 37}, "ground_state": {"method": "r²SCAN", "program": "dft", "energy_above_hull_meV_per_atom": 0, "magnetic_order": "none"}, "notes_on_the_results": {"notes": ["ε∞ is 6.15 and ε₀ is 9.31, and 1/ε∞ − 1/ε₀, as a mean over directions, is 0.0550. The longitudinal polar modes that screen most lie between 21 and 50 meV.", "Electrons, at Γ: the conductivity mass is 0.26, and α uses ⟨√m⟩² = 0.26. Summed over the polar modes, α is 0.55, and with a mean phonon of 37 meV the length √(ħ/2mω) is 20.0 Å. The polaron is bound by 20.4 meV, and its mass is 0.29.", "Holes, at Γ: the conductivity mass is 1.2, and α uses ⟨√m⟩² = 1.6. Summed over the polar modes, α is 1.35, and with a mean phonon of 37 meV the length √(ħ/2mω) is 8.1 Å. The polaron is bound by 51.1 meV, and its mass is 1.8. With the band's anisotropy, the coupling adds to the polaron's mass, to first order, as α = 1.88 would in a round band. By direction and band, the masses run from about 0.41 to 30 or more, so one mass stands for them only roughly. The conductivity mass and the polaron's mass are unsure, since they depend on how the band is interpolated and averaged between the calculated directions. The band is no ellipsoid, and by a rough estimate its warping could change the polaron's mass by over a fifth. None of these numbers for the holes counts as a value, since in r²SCAN another valley at the zone-boundary point k = (0, 0, 0.5), or a flat stretch of the band, lies within 0.05 eV of their edge, and the model leaves that out.", "Each band within 0.12 eV of an edge is calculated out to 0.4 Å⁻¹ from it, and interpolated smoothly between the calculated directions. The conductivity mass is from the carriers' mean squared speed in those bands, by Boltzmann's weights. Their kT is set to two fifths of the phonons' energy, so that a parabolic band's current would be carried at that energy.", "For the coupling and the range of masses, a band is taken as a parabola in each direction, which understates α and the polaron's mass where it flattens further out. Where it doesn't reach the phonons' energy, the parabola is fitted where it comes nearest to that, and is rough. In the coupling, a split-off band counts by its Boltzmann factor at 300 K, or is left out if it's over 0.04 eV away and flat in some direction. A polaron's mass is the conductivity mass times the factor that Feynman's whole solution gives for the ellipsoid that best fits its band.", "With so narrow a calculated gap, ε∞ and a light band's mass can be far off, and the polarons' values with them."]}, "run_times": {"this_property": ["r²SCAN DFPT Γ-point phonons, permittivity and Born charges with their ground state (14 atoms, 72 k-points, further k-points of its own for the field's response): 73 s on 16 vCPUs (AMD EPYC).", "r²SCAN single point with band energies (14 atoms, 36 k-points, bands at 105 k-points): 11 s on 16 vCPUs (AMD EPYC).", "r²SCAN single point with band energies, 3 runs (14 atoms, 36 k-points): from 18 s (bands at 20 k-points) to 23 s (bands at 7 k-points) on 4 vCPUs (Intel Xeon), summing to 62 s.", "Together these used 27 vCPU-minutes."]}}